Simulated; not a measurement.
{"formula": "BaMn3Ti18O38", "space_group": "P-1", "property": "effective masses", "method": {"name": "r²SCAN+U without spin–orbit coupling or phonons, as the bare bands' conductivity masses, averaged over each edge's carriers at 300 K", "program": "The DFT code and BoltzTraP2 26.3.1"}, "notes": ["A carrier's mass is the harmonic mean over directions.", "The distance to the next band is the least at one k-point, among the states within 0.1 eV of the edge.", "A density-of-states mass is that of one band with both spins which would hold as many carriers.", "The moments are held in their order, which a real crystal may have lost at 300 K. Another order, even of nearly the same energy, can halve or double a heavy mass.", "Values are capped at 50 mₑ. A heavier mass is only rough, and the interpolation's noise can make it far too light.", "These masses can depend strongly on the U, and with the same U two codes differed by a quarter in one of our tests. Real carriers in such a crystal may hop as small polarons, which are left out.", "Coordinates of k are in the reciprocal axes of the conventional cell.", "The remaining notes are on the crystal's structure and ground state.", "The crystal's structure is within 0.1 Å of space group R-3.", "In our tests on oxides, the gap in r²SCAN with a U missed measured ones by 0.5 eV on average, and was about as often too wide as too narrow.", "r²SCAN+U can choose the wrong magnetic order, or give one to a crystal that really has none.", "With a U, an order of the d orbitals can distort a crystal far more than it really does."], "caution": "Some of these results are doubtful; see the notes after them.", "structure": {"cell": {"a": 9.206, "b": 9.218, "c": 9.244, "alpha": 68.99, "beta": 69.08, "gamma": 69.11}, "sites": [["Ba", "1a", 0, 0, 0], ["Mn", "1h", 0.5, 0.5, 0.5], ["Mn", "2i", 0.31, 0.3091, 0.3101], ["Ti", "2i", 0.0211, 0.1233, 0.3477], ["Ti", "2i", 0.0866, 0.4711, 0.6367], ["Ti", "2i", 0.1204, 0.3544, 0.021], ["Ti", "2i", 0.1515, 0.7173, 0.3121], ["Ti", "2i", 0.2835, 0.6901, 0.8482], ["Ti", "2i", 0.3105, 0.1514, 0.7155], ["Ti", "2i", 0.3544, 0.0223, 0.1188], ["Ti", "2i", 0.3587, 0.9154, 0.5286], ["Ti", "2i", 0.4689, 0.6366, 0.0875], ["O", "2i", 0.0095, 0.4877, 0.8507], ["O", "2i", 0.0613, 0.7558, 0.8564], ["O", "2i", 0.0743, 0.2438, 0.7061], ["O", "2i", 0.081, 0.6994, 0.539], ["O", "2i", 0.1322, 0.4892, 0.3919], ["O", "2i", 0.1491, 0.9889, 0.5129], ["O", "2i", 0.1549, 0.9373, 0.2378], ["O", "2i", 0.2136, 0.2111, 0.2087], ["O", "2i", 0.2428, 0.1522, 0.9374], ["O", "2i", 0.2455, 0.7039, 0.0749], ["O", "2i", 0.2938, 0.9253, 0.7563], ["O", "2i", 0.2986, 0.4577, 0.9219], ["O", "2i", 0.3055, 0.3753, 0.627], ["O", "2i", 0.3703, 0.6953, 0.6254], ["O", "2i", 0.377, 0.6266, 0.3051], ["O", "2i", 0.3909, 0.132, 0.4911], ["O", "2i", 0.4586, 0.9229, 0.2975], ["O", "2i", 0.485, 0.852, 0.0093], ["O", "2i", 0.4894, 0.3925, 0.1321]], "relaxed_in": "r²SCAN+U (U = 1.7 eV on Mn and 1.4 eV on Ti)", "starting_structure": "a measured one from the Crystallography Open Database"}, "values": {"electron_mass_mₑ": 15, "electron_masses_by_direction_mₑ": {"at 15° from the normal to the bc plane": 10, "at 15° from b": 15, "at 13° from the normal to the ab plane": 24}, "electron_density_of_states_mass_mₑ": 7.5, "effective_density_of_conduction_states_at_300_K_per_cm3": 5.2e+20, "conduction_bottom_at": "Γ", "distance_to_the_next_conduction_band_of_its_spin_eV": 0.0, "distance_to_the_conduction_bottom_of_the_other_spin_eV": 0.11, "hole_mass_mₑ": 11, "hole_masses_by_direction_mₑ": {"at 2° from [01−1]": 3.9, "at 9° from the normal to the bc plane": "over 50", "at 9° from [011]": "over 50"}, "hole_density_of_states_mass_mₑ": 7.2, "effective_density_of_valence_states_at_300_K_per_cm3": 4.8e+20, "valence_top_at": "zone-boundary point k = (0.5, 0.5, 0)", "distance_to_the_next_valence_band_of_its_spin_eV": 0.15, "distance_to_the_valence_top_of_the_other_spin_eV": 1.95}, "ground_state": {"method": "r²SCAN+U", "program": "dft", "energy_above_hull_meV_per_atom": 0, "magnetic_order": "ferrimagnetic", "kind_of_order_is_decided_in_this_method": false}, "notes_on_the_results": {"notes": ["Holes, whose edge lies at the zone-boundary point k = (0.5, 0.5, 0): 3.89 mₑ at 2° from [01−1], 120 at 9° from the normal to the bc plane and 190 at 9° from [011], with a harmonic mean of 11.1. Their density-of-states mass, that of one band with both spins which would hold as many carriers as all their valleys do, is 7.19 mₑ. At the edge's own wavevector, the next band of its spin lies 0.34 eV lower. Among the states within 0.1 eV of the edge, that vertical distance falls to about 0.15 eV. The other spin's edge lies about 1.95 eV lower.", "The gap of these bands, 0.48 eV, is well under HSE06's, 1.06, but HSE06 can overstate the gaps of such compounds, so either may be the nearer.", "The real crystal may be a metal, without these band edges.", "The remaining notes are on the crystal's structure and ground state.", "The crystal's relaxation began in space group R-3 with 60 atoms in the primitive cell, and didn't keep that symmetry.", "The magnetic order is undecided, since the lowest states are too close to rank with confidence."], "on_the_method": {"known_error": "We have no test on magnets or on bands as narrow as its electrons' and holes', whose masses depend strongly on the functional and the U, and whose real carriers often hop as small polarons."}}, "run_times": {"this_property": ["r²SCAN+U single point with band energies, 9 runs (60 atoms, 4×4×4 k-mesh, spin-polarised): from 1.8 min (bands at 27 k-points) to 5.6 min (bands at 160 k-points) on 16 vCPUs, summing to 33 min.", "BoltzTraP2, band interpolation and Boltzmann transport (60 atoms, 27 bands, 328 irreducible k-points): 11 s on 4 vCPUs (Intel Xeon).", "Together these used 8.9 vCPU-hours."]}}